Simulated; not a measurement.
{"formula": "Ca2V2O7", "space_group": "P-1", "property": "effective masses", "method": {"name": "r²SCAN without spin–orbit coupling or phonons, as the bare bands' conductivity masses, averaged over each edge's carriers at 300 K", "program": "The DFT code and BoltzTraP2 26.3.1"}, "notes": ["A carrier's mass is the harmonic mean over directions.", "The distance to the next band is the least at one k-point, among the states within 0.1 eV of the edge.", "A density-of-states mass gives the effective density of states at 300 K, and can lie under the conductivity mass where a band isn't parabolic.", "Values are capped at 50 mₑ. A heavier mass is only rough, and the interpolation's noise can make it far too light.", "Coordinates of k are in the reciprocal axes of the conventional cell.", "The remaining notes are on the crystal's structure and ground state.", "In our tests on thirteen oxides of pentavalent V, the gap in r²SCAN was from 13% narrower than the measured one to 30% wider, and more often wider."], "caution": "Some of these results are doubtful; see the notes after them.", "values": {"electron_mass_mₑ": "over 50", "electron_masses_by_direction_mₑ": {"at 16° from the normal to the bc plane": 49, "at 17° from c": "over 50", "at 17° from b": "over 50"}, "electron_density_of_states_mass_mₑ": 26, "effective_density_of_conduction_states_at_300_K_per_cm3": 3.2e+21, "conduction_bottom_at": "zone-boundary point k = (0.5, 0, 0)", "distance_to_the_next_conduction_band_eV": 0.05, "hole_mass_mₑ": 8.1, "hole_masses_by_direction_mₑ": {"at 30° from the normal to the bc plane": 5.4, "at 36° from the normal to the ac plane": 9.2, "at 28° from c": 13}, "hole_density_of_states_mass_mₑ": 6.2, "effective_density_of_valence_states_at_300_K_per_cm3": 3.9e+20, "valence_top_at": "zone-boundary point k = (0, 0.5, 0.5)", "distance_to_the_next_valence_band_eV": 0.07}, "structure": {"cell": {"a": 6.661, "b": 6.942, "c": 7.023, "alpha": 85.83, "beta": 63.81, "gamma": 82.68}, "sites": [["Ca", "2i", 0.236, 0.448, 0.2374], ["Ca", "2i", 0.244, 0.841, 0.8293], ["V", "2i", 0.2246, 0.9492, 0.3447], ["V", "2i", 0.3021, 0.3335, 0.7337], ["O", "2i", 0.0384, 0.9045, 0.63], ["O", "2i", 0.1402, 0.1809, 0.9214], ["O", "2i", 0.1555, 0.4465, 0.6036], ["O", "2i", 0.2547, 0.7861, 0.1711], ["O", "2i", 0.3643, 0.5061, 0.8603], ["O", "2i", 0.3886, 0.1294, 0.2379], ["O", "2i", 0.4524, 0.8, 0.4364]], "relaxed_in": "r²SCAN", "starting_structure": "a calculated one from the Materials Project"}, "ground_state": {"method": "r²SCAN", "program": "dft", "energy_above_hull_meV_per_atom": 0, "magnetic_order": "none"}, "notes_on_the_results": {"notes": ["Electrons, whose edge lies at the zone-boundary point k = (0.5, 0, 0): 49.0 mₑ at 16° from the normal to the bc plane, 140 at 17° from c and 210 at 17° from b, with a harmonic mean of 93. Their density-of-states mass, with all bands and valleys, is 25.6 mₑ. At the edge's own wavevector, the next band lies 0.14 eV higher. Among the states within 0.1 eV of the edge, that vertical distance falls to about 0.05 eV."], "on_the_method": {"known_error": "We have no test on bands as narrow as its electrons' and holes', whose masses depend strongly on the functional, and whose real carriers often hop as small polarons."}}, "run_times": {"this_property": ["r²SCAN single point with band energies, 4 runs (22 atoms, 36 k-points): from 13 s (bands at 92 k-points) to 45 s (bands at 303 k-points) on 16 vCPUs, summing to 2.0 min.", "r²SCAN single point with band energies (22 atoms, 36 k-points, bands at 1 k-point): 9 s on 4 vCPUs (AMD EPYC).", "BoltzTraP2, band interpolation and Boltzmann transport (22 atoms, 10 bands, 355 irreducible k-points): 5 s on 4 vCPUs (AMD EPYC).", "Together these used 33 vCPU-minutes."]}}